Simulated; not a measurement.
{"material": "amorphous SiO₂/largely crystalline HfO₂ with an oxide layer of 75% Al and 25% Ge", "family": "dipole layers between amorphous silica and largely crystalline hafnia", "design": {"dopant": "Ge", "codopant": "Al", "share": 75}, "added_cations_1e14_per_cm2": {"Al": 5.44, "Ge": 1.81}, "method": "Learned potentials made this structure. NEP89 quenched the two films, and PET-MAD relaxed them, and then, with every mass set to 25 u, melted the middle of the stack at 5000 K, held it at 3200 K for 4.5 ps, cooled it to 1400 K in 9 ps and then to 100 K, and relaxed it. r²SCAN at 500 eV (PAW, Γ point, dipole correction) then relaxed it for up to 12 steps, towards 0.12 eV/Å. Atoms tagged 0 stayed where the potentials put them, and those tagged 2 moved as one body. The undoped stacks' and crystalline oxides' values were calculated beforehand in the DFT code, with the same PAW files. A threshold shift is the vacuum step of a blank, which is the same stack with a layer of HfO₂, less this stack's.", "check_against_measurements": "This method missed its check: for six elements, differences between mean shifts were 0.32 V off, where 0.25 was allowed and predicting no change gives 0.44. That supports a large change's direction, and not its size. The other quantities are unchecked. Measured with Al alone, in other stacks: +40 mV for each 10¹⁴/cm² (Suarez-Segovia et al., IEEE Electron Device Letters), and +0.12 V for 0.56 nm of its oxide (Zheng et al., IEEE Transactions on Electron Devices, 2022). No measured shift was compared for Ge.", "limits": "There is no silicon channel, gate metal or fixed charge, and the layer was put at the interface by hand. The potentials have no explicit long-range electrostatics. PET-MAD's energies favour large dipoles more than r²SCAN's do, so it probably exaggerates differences between layers. The slab's free faces can set its gap. The melt's height is fixed by an assumed volume for each oxide, which the added thickness mostly repeats.", "note": "This is one small glass. Its step scatters from glass to glass by 0.6 to 1.2 V, depending on the layer, so only the mean of many is a prediction. A state's shares are as the DFT code divides it among the atoms, and another division would give other shares.", "zero_of_the_shifts": "The blank only adds HfO₂ to HfO₂, which should shift nothing, yet its vacuum step lies 0.26 ± 0.05 V from that of the stack with no layer, for an unknown cause. So the zero of these shifts is unsure by about that much, and those from the blank were mostly more negative than the measured ones.", "threshold_shift_of_all_cells_V": {"mean": 0.224, "standard_error": 0.083, "cells": 125, "mean_from_the_stack_with_no_layer": 0.476}, "r2SCAN": {"vacuum_step_hafnia_less_silica_eV": -1.202, "slab_gap_eV": 4.096, "highest_filled_state_shares": {"Si": 0.01, "O": 0.95, "Hf": 0.01, "Ge": 0.0, "Al": 0.03}, "lowest_empty_state_shares": {"Si": 0.01, "O": 0.49, "Hf": 0.44, "Ge": 0.02, "Al": 0.03}, "threshold_shift_V": -0.651, "largest_force_left_eV_per_angstrom": 0.07, "dopants": {"Al": {"effective_coordination_number": 3.85, "oxygen_bond_angstrom": 1.768, "share_of_its_oxygens_on_Si": 0.45, "share_of_its_oxygens_on_Hf": 0.35}, "Ge": {"effective_coordination_number": 3.93, "oxygen_bond_angstrom": 1.756, "share_of_its_oxygens_on_Si": 0.25, "share_of_its_oxygens_on_Hf": 0.38}}, "Si_O_Si_bridges": 41, "oxygens_on_one_Si": 14, "O_O_bonds": 0}, "structure_from_the_learned_potentials": {"cell_angstrom": [10.5, 10.5, 29.0], "elements": "Si Si Si O O O O O Si O O O O O O O O O Si O Si O O O Si O O O O O Si O Si O O Si Si O Si Si Si O O O Si O O O Si O O Si O Si Si O O O O O O O O Si O O O Si Si O Si Si Hf O O Hf Hf O Hf O O O O O O Hf O Hf O Hf Hf O O Hf Hf O O O O Hf O O Hf O O O O Hf Hf Hf O Hf O O O O O Hf O O O O O Hf O Hf Hf O Hf O O O Hf O Hf O O O O O Hf O O O O Ge Ge Al O O O Al Al O O O Al O Al O O O O O Al", "tags": "101000110010010110110100101010110101100011110110011011010001100101011000122122212221121222221212122211121121112211112121112121221111222221211121111111111111111111111", "positions_angstrom": [[5.378, 9.57, 10.685], [5.356, 6.507, 6.11], [5.504, 1.692, 9.447], [4.18, 5.397, 5.949], [1.628, 4.806, 5.877], [1.114, 8.47, 8.044], [4.771, 2.511, 10.622], [2.835, 3.05, 12.397], [8.049, 5.33, 6.322], [6.78, 2.412, 8.774], [9.858, 10.446, 16.12], [6.089, 2.103, 6.258], [2.906, 4.525, 8.173], [4.864, 3.776, 17.76], [0.042, 10.028, 6.245], [9.333, 2.244, 13.193], [5.008, 4.285, 12.694], [6.75, 5.894, 5.516], [2.854, 5.573, 9.409], [6.559, 6.746, 13.645], [1.043, 8.726, 6.452], [5.568, 8.13, 9.973], [2.514, 9.02, 5.892], [9.442, 9.755, 8.578], [0.585, 1.68, 9.802], [4.476, 9.098, 7.796], [4.458, 8.396, 14.432], [7.927, 3.803, 6.83], [0.069, 7.595, 13.077], [8.487, 1.21, 7.027], [0.323, 4.608, 10.553], [1.774, 0.886, 10.63], [0.017, 8.71, 9.202], [0.09, 4.549, 12.155], [3.513, 2.834, 6.236], [2.724, 0.015, 11.589], [9.43, 0.925, 12.242], [0.571, 7.324, 5.791], [4.574, 1.642, 6.609], [4.758, 7.742, 8.63], [6.738, 10.426, 13.166], [3.302, 0.542, 13.049], [9.763, 1.342, 10.699], [6.138, 0.294, 9.992], [0.358, 5.767, 6.23], [0.92, 3.236, 9.942], [0.529, 9.015, 10.684], [5.62, 6.753, 7.692], [9.351, 6.058, 8.756], [1.41, 5.751, 10.16], [9.353, 4.906, 9.888], [4.083, 9.208, 6.215], [3.788, 4.938, 10.552], [1.377, 4.971, 16.566], [9.804, 0.37, 7.449], [9.578, 7.436, 9.504], [4.896, 7.964, 5.49], [0.142, 5.61, 7.851], [4.504, 1.344, 8.214], [8.084, 0.058, 12.282], [2.201, 9.074, 12.444], [0.369, 1.413, 8.154], [4.37, 0.25, 5.791], [4.069, 3.681, 11.567], [9.456, 5.36, 5.495], [0.019, 10.342, 12.826], [3.315, 7.041, 8.796], [0.542, 8.887, 12.303], [6.016, 7.979, 14.56], [8.207, 6.273, 7.642], [3.06, 4.377, 6.55], [7.349, 2.369, 7.238], [6.282, 7.916, 18.097], [9.929, 5.304, 23.453], [6.432, 8.111, 23.509], [8.218, 0.017, 19.444], [1.182, 9.262, 23.078], [9.931, 0.054, 23.454], [8.18, 4.011, 23.082], [1.366, 1.77, 14.705], [1.181, 7.792, 21.687], [1.179, 5.268, 21.495], [2.93, 5.304, 23.449], [2.379, 3.737, 16.478], [8.31, 1.487, 18.072], [2.931, 1.428, 21.979], [2.876, 9.239, 19.654], [8.183, 9.261, 23.082], [6.428, 2.861, 23.51], [6.43, 1.425, 21.984], [1.18, 4.012, 23.077], [8.178, 2.54, 21.696], [6.531, 4.016, 19.644], [2.932, 6.678, 21.979], [8.075, 5.395, 19.291], [4.689, 0.017, 21.496], [7.819, 9.535, 17.331], [2.932, 8.114, 23.504], [4.686, 5.268, 21.497], [4.681, 4.012, 23.079], [9.939, 6.096, 19.846], [2.864, 6.523, 19.854], [1.139, 10.402, 19.304], [8.181, 7.791, 21.693], [9.159, 5.065, 14.374], [8.187, 6.946, 17.888], [8.18, 5.265, 21.499], [2.985, 7.865, 18.201], [9.64, 8.479, 17.263], [3.18, 2.525, 17.824], [4.683, 7.792, 21.691], [9.928, 1.426, 21.982], [2.888, 1.249, 19.722], [7.746, 4.423, 17.453], [9.38, 7.174, 15.689], [6.466, 6.549, 19.785], [8.18, 0.016, 21.499], [6.511, 2.574, 18.153], [6.43, 5.302, 23.456], [10.041, 1.074, 19.926], [4.582, 9.079, 17.748], [2.837, 3.946, 19.298], [1.179, 0.017, 21.495], [7.767, 5.674, 15.905], [9.934, 8.113, 23.505], [4.651, 10.434, 19.365], [4.684, 9.262, 23.08], [1.178, 2.541, 21.688], [1.248, 5.271, 19.338], [6.916, 9.38, 14.437], [6.418, 1.294, 19.85], [0.247, 4.521, 17.699], [6.432, 6.675, 21.983], [4.681, 2.542, 21.69], [9.93, 6.677, 21.981], [6.431, 0.052, 23.458], [2.932, 0.054, 23.448], [1.617, 0.993, 17.479], [2.929, 2.864, 23.503], [6.409, 7.302, 16.032], [4.695, 5.056, 19.326], [4.184, 2.317, 15.108], [9.931, 2.863, 23.506], [9.714, 9.174, 19.196], [4.686, 6.588, 18.031], [9.129, 3.973, 12.94], [1.086, 0.501, 15.83], [6.412, 5.043, 13.216], [5.745, 9.514, 12.241], [1.141, 8.786, 17.753], [3.798, 9.909, 10.588], [3.159, 9.447, 14.025], [8.177, 0.624, 16.528], [1.993, 9.609, 15.277], [4.829, 1.299, 17.891], [6.607, 4.263, 14.854], [10.346, 6.455, 14.384], [6.259, 1.385, 13.536], [5.893, 2.509, 14.84], [6.931, 1.79, 16.098], [1.944, 6.2, 17.553], [7.673, 4.418, 12.19], [1.154, 5.649, 15.14], [6.445, 9.286, 19.554], [2.911, 2.186, 13.932]]}, "structure_after_r2SCAN": {"cell_angstrom": [10.5, 10.5, 29.0], "elements": "Si Si Si O O O O O Si O O O O O O O O O Si O Si O O O Si O O O O O Si O Si O O Si Si O Si Si Si O O O Si O O O Si O O Si O Si Si O O O O O O O O Si O O O Si Si O Si Si Hf O O Hf Hf O Hf O O O O O O Hf O Hf O Hf Hf O O Hf Hf O O O O Hf O O Hf O O O O Hf Hf Hf O Hf O O O O O Hf O O O O O Hf O Hf Hf O Hf O O O Hf O Hf O O O O O Hf O O O O Ge Ge Al O O O Al Al O O O Al O Al O O O O O Al", "tags": "101000110010010110110100101010110101100011110110011011010001100101011000122122212221121222221212122211121121112211112121112121221111222221211121111111111111111111111", "positions_angstrom": [[5.411, 9.582, 10.644], [5.356, 6.507, 6.11], [5.522, 1.672, 9.432], [4.18, 5.397, 5.949], [1.628, 4.806, 5.877], [1.114, 8.47, 8.044], [4.808, 2.492, 10.612], [2.916, 3.186, 12.337], [8.049, 5.33, 6.322], [6.78, 2.412, 8.774], [10.023, 10.664, 16.024], [6.089, 2.103, 6.258], [2.906, 4.525, 8.173], [5.021, 4.036, 17.663], [0.042, 10.028, 6.245], [9.354, 2.299, 13.193], [5.168, 4.324, 12.597], [6.75, 5.894, 5.516], [2.887, 5.578, 9.399], [6.626, 6.895, 13.528], [1.043, 8.726, 6.452], [5.565, 8.119, 9.976], [2.514, 9.02, 5.892], [9.442, 9.755, 8.578], [0.636, 1.729, 9.768], [4.476, 9.098, 7.796], [4.548, 8.514, 14.387], [7.927, 3.803, 6.83], [0.152, 7.675, 12.982], [8.487, 1.21, 7.027], [0.378, 4.619, 10.517], [1.836, 0.958, 10.591], [0.017, 8.71, 9.202], [0.191, 4.52, 12.118], [3.513, 2.834, 6.236], [2.806, 0.117, 11.544], [9.488, 1.003, 12.213], [0.571, 7.324, 5.791], [4.574, 1.642, 6.609], [4.758, 7.742, 8.63], [6.806, 10.54, 13.074], [3.416, 0.667, 12.978], [9.824, 1.439, 10.684], [6.189, 0.269, 9.912], [0.358, 5.767, 6.23], [0.985, 3.282, 9.855], [0.589, 9.071, 10.643], [5.62, 6.753, 7.692], [9.351, 6.058, 8.756], [1.464, 5.77, 10.167], [9.393, 4.906, 9.884], [4.083, 9.208, 6.215], [3.904, 4.978, 10.484], [1.556, 5.188, 16.467], [9.804, 0.37, 7.449], [9.588, 7.434, 9.517], [4.896, 7.964, 5.49], [0.142, 5.61, 7.851], [4.504, 1.344, 8.214], [8.155, 0.117, 12.194], [2.276, 9.198, 12.42], [0.369, 1.413, 8.154], [4.37, 0.25, 5.791], [4.177, 3.736, 11.508], [9.456, 5.36, 5.495], [0.087, 10.431, 12.787], [3.315, 7.041, 8.796], [0.624, 8.986, 12.256], [6.114, 8.119, 14.468], [8.207, 6.273, 7.642], [3.06, 4.377, 6.55], [7.349, 2.369, 7.238], [6.47, 8.189, 17.987], [10.124, 5.625, 23.325], [6.628, 8.432, 23.38], [8.398, 0.316, 19.323], [1.378, 9.583, 22.949], [10.126, 0.375, 23.326], [8.375, 4.332, 22.954], [1.485, 1.94, 14.597], [1.376, 8.113, 21.559], [1.374, 5.589, 21.367], [3.125, 5.625, 23.32], [2.484, 3.897, 16.404], [8.491, 1.756, 17.926], [3.126, 1.749, 21.85], [3.059, 9.533, 19.494], [8.378, 9.582, 22.954], [6.623, 3.182, 23.381], [6.625, 1.746, 21.856], [1.375, 4.333, 22.948], [8.374, 2.861, 21.567], [6.718, 4.301, 19.523], [3.127, 6.999, 21.85], [8.277, 5.68, 19.181], [4.884, 0.338, 21.368], [7.985, 9.776, 17.194], [3.127, 8.435, 23.376], [4.881, 5.589, 21.369], [4.876, 4.333, 22.951], [10.135, 6.424, 19.726], [3.032, 6.846, 19.72], [1.292, 10.643, 19.193], [8.377, 8.112, 21.564], [9.302, 5.17, 14.324], [8.368, 7.21, 17.788], [8.375, 5.586, 21.37], [3.167, 8.134, 18.045], [9.795, 8.699, 17.144], [3.354, 2.777, 17.774], [4.878, 8.113, 21.562], [10.124, 1.747, 21.853], [3.081, 1.547, 19.611], [7.922, 4.665, 17.352], [9.528, 7.344, 15.583], [6.668, 6.836, 19.671], [8.375, 0.337, 21.371], [6.69, 2.853, 18.023], [6.625, 5.623, 23.328], [10.228, 1.377, 19.795], [4.776, 9.342, 17.623], [3.022, 4.245, 19.215], [1.374, 0.338, 21.366], [7.905, 5.86, 15.791], [10.129, 8.434, 23.377], [4.835, 10.701, 19.237], [4.88, 9.583, 22.951], [1.374, 2.862, 21.559], [1.445, 5.571, 19.225], [7.001, 9.516, 14.349], [6.618, 1.597, 19.722], [0.401, 4.84, 17.611], [6.627, 6.996, 21.854], [4.876, 2.863, 21.561], [10.125, 6.998, 21.852], [6.626, 0.373, 23.329], [3.127, 0.375, 23.319], [1.791, 1.205, 17.394], [3.124, 3.185, 23.374], [6.562, 7.479, 15.929], [4.886, 5.333, 19.217], [4.321, 2.496, 15.002], [10.126, 3.184, 23.378], [9.881, 9.477, 19.056], [4.883, 6.855, 17.929], [9.217, 4.04, 12.924], [1.243, 0.705, 15.758], [6.514, 5.186, 13.129], [5.799, 9.596, 12.192], [1.286, 8.976, 17.655], [3.843, 9.96, 10.537], [3.276, 9.592, 13.97], [8.349, 0.865, 16.408], [2.158, 9.801, 15.246], [5.013, 1.556, 17.772], [6.73, 4.435, 14.764], [10.473, 6.569, 14.307], [6.345, 1.509, 13.417], [6.019, 2.671, 14.706], [7.096, 2.005, 15.954], [2.203, 6.41, 17.399], [7.802, 4.554, 12.145], [1.324, 5.819, 15.023], [6.632, 9.577, 19.432], [3.038, 2.333, 13.858]]}, "run_times": ["melt and quench of 2 cells with the learned potential PET-MAD, 64 runs (165 atoms): 2,256 to 6,742 s each on 4 vCPUs (AMD EPYC, Intel Xeon).", "r²SCAN relaxation, 128 runs (165 atoms): 96 to 715 s each on 16 vCPUs (AMD EPYC, Intel Xeon).", "HSE06 single point, 4 runs (165 atoms): 383 to 537 s each on 16 vCPUs (AMD EPYC)."]}